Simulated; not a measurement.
{"formula": "SrSn3Cl8", "space_group": "Pm-3m", "property": "spin–orbit splittings at the band edges", "method": {"name": "r²SCAN with spin–orbit coupling", "program": "dft", "known_error": "In our tests on 11 semiconductors with no atom heavier than tellurium, r²SCAN's split-off energies were typically 5% under the measured ones (in Carrier and Wei, arXiv:cond-mat/0403409), while its gaps are usually too narrow, and its spin splittings have had only one test against measurement (Sakano et al., arXiv:1205.3005)."}, "notes": ["The bands, and so the gap, were made self-consistent with spin–orbit coupling, with no atom moved.", "The crystal has an inversion, which with time reversal keeps every level twofold, so no band's spins are split.", "The remaining notes are on the crystal's structure and ground state.", "The gap of a halide in r²SCAN+rVV10 is typically 25 to 35% too narrow, by our tests."], "caution": "The crystal's structure or ground state is in some doubt; see the notes after the results.", "values": {"r²SCAN_gap_without_the_coupling_eV": 2.92, "r²SCAN_gap_with_the_coupling_eV": 2.87, "valence_top_at": "R", "conduction_bottom_at": "X", "valence_split_off_energy_eV": 0.002, "valence_spin_splitting_meV": 0, "valence_spin_splitting_coefficient_α_eV_Å": 0, "conduction_spin_splitting_meV": 0, "conduction_spin_splitting_coefficient_α_eV_Å": 0}, "structure": {"cell": {"a": 6.886}, "sites": [["Sr", "1a", 0, 0, 0], ["Sn", "3c", 0, 0.5, 0.5], ["Cl", "8g", 0.251, 0.251, 0.251]], "relaxed_in": "r²SCAN+rVV10", "starting_structure": "a calculated one from the Alexandria database"}, "ground_state": {"method": "r²SCAN+rVV10", "program": "dft", "energy_above_hull_meV_per_atom": 59, "magnetic_order": "none"}, "notes_on_the_results": {"notes": ["Without the coupling, the valence edge at R is a threefold level. The coupling splits it by under 3.0 meV.", "Without the coupling, the conduction edge isn't a threefold level that lies clear of the other bands, so it gets no split-off energy.", "The remaining notes are on the crystal's structure and ground state.", "The crystal's relaxation began in space group R-3m with 12 atoms in the primitive cell, and ended within 0.03 Å of the higher symmetry of space group Pm-3m.", "The crystal's strongest bonds, judged by their lengths, formed layers before its relaxation, and now form a three-dimensional network."]}, "run_times": {"this_property": ["r²SCAN single point, 2 runs (12 atoms): 8 s (32 k-points) and 14 s (128 k-points) on 4 vCPUs (Intel Xeon).", "r²SCAN single point with band energies, 2 runs (12 atoms, 32 k-points): 13 s (bands at 6 k-points) and 24 s (bands at 19 k-points) on 4 vCPUs (Intel Xeon).", "r²SCAN+SOC single point with band energies (12 atoms, 32 k-points, with a search for the band edges over many further k-points): 6 s on 16 vCPUs (AMD EPYC).", "Together these used 5.5 vCPU-minutes."]}}